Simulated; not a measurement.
{"formula": "Au4Br3Cl", "space_group": "Cmm2", "property": "relaxed structure and formation energy", "method": {"name": "r²SCAN+rVV10", "program": "our DFT code", "known_error": "On layered crystals in our tests, it missed measured formation enthalpies by 0.08 eV per atom and volumes by 1.9% on average. Its competing phases and elements may have used any of our builds. Put on one zero, their energies agreed within 0.13 meV per atom in nine of ten, but about one magnetic run in fifty ended in another state."}, "notes": ["A learned potential took the relaxation's first steps, and DFT finished it. No distortion of lower symmetry was looked for, except any that an order of spins or orbitals brings, so the crystal may be unstable against one.", "The values with spin–orbit coupling rest on a further run, with no atom moved. All the others leave it out. In our tests on six compounds, our DFT code and VASP differed by 0.01 eV per atom on average in the coupling's effect on the formation energy.", "The hull is built from a list of measured and predicted phases of these elements, in the same method. Most of those were relaxed by a learned potential and then loosely by DFT, which in a few left the potential's cell as it was.", "In our tests the cohesive energies of 22 transition metals missed by 0.4 eV per atom on average, and a compound carries its elements' errors in proportion.", "A label such as Au1 counts that element's sites, in the structure's order.", "The formation energy is relative to fcc Au, solid Br₂ and Cl₂ molecules.", "Our list of phases has no other structure of this formula, so none was compared.", "In our tests on compounds of Rh, Ir, Pd, Pt or Au with oxygen or a halogen, the gap in r²SCAN+rVV10 was typically 30 to 50% narrower than HSE06's, which may itself be too wide."], "values": {"formation_energy_eV_per_atom": -0.153, "energy_above_hull_meV_per_atom": 12, "cohesive_energy_eV_per_atom": 2.78, "band_gap_eV": 1.8, "gap_is_direct": true, "least_direct_gap_eV": 1.8, "density_g_per_cm3": 8.33, "volume_Å3_per_atom": 26.49, "magnetic_order": "none", "formation_energy_with_spin_orbit_eV_per_atom": -0.127, "band_gap_with_spin_orbit_eV": 1.74, "least_direct_gap_with_spin_orbit_eV": 1.77, "dimensions_of_bonding": 2, "is_polar": true, "nearest_neighbours_Å": {"Au–Cl": 2.36, "Au–Br": 2.46}, "neighbours": {"Au1": "2 Br at 2.47 and 2.48 Å (180° apart) and 4 Au (1 at 2.94, 1 at 2.95 and 2 at 2.96 Å)", "Au2": "1 Cl at 2.36 Å, 1 Br at 2.46 Å (Cl–Au–Br 178°) and 4 Au (2 at 2.94, 1 at 2.95 and 1 at 2.96 Å)", "Br1": "2 Au at 2.47 Å (73° apart)", "Br2": "2 Au at 2.46 Å (74° apart)", "Br3": "2 Au at 2.48 Å (73° apart)", "Cl": "2 Au at 2.36 Å (78° apart)"}, "lowest_mixture_of_other_formulas": [{"formula": "AuBr3", "space_group": "P2_1/c", "share_of_atoms": 0.5, "formation_energy_eV_per_atom": -0.172, "structure_is_from": "the Materials Project"}, {"formula": "Au", "share_of_atoms": 0.312}, {"formula": "AuCl2", "space_group": "P-1", "share_of_atoms": 0.188, "formation_energy_eV_per_atom": -0.421, "structure_is_from": "the Materials Project"}], "energy_above_that_mixture_meV_per_atom": 12}, "structure": {"cell": {"a": 5.888, "b": 5.912, "c": 12.176}, "sites": [["Au", "4d", 0.2505, 0, 0], ["Au", "4e", 0, 0.2503, 0.4865], ["Br", "2a", 0, 0, 0.163], ["Br", "2a", 0, 0, 0.6481], ["Br", "2b", 0, 0.5, 0.8361], ["Cl", "2b", 0, 0.5, 0.3357]], "relaxed_in": "r²SCAN+rVV10", "before_relaxation": {"source": "a calculated one from the Open Quantum Materials Database", "space_group": "Cmm2", "cell": {"a": 6.219, "b": 6.227, "c": 12.567}, "sites": [["Au", "4d", 0.2499, 0, 0], ["Au", "4e", 0, 0.2527, 0.4978], ["Br", "2a", 0, 0, 0.1539], ["Br", "2a", 0, 0, 0.649], ["Br", "2b", 0, 0.5, 0.8457], ["Cl", "2b", 0, 0.5, 0.3547]]}}, "notes_on_the_results": {"notes": ["The strongest bonds, judged by their lengths, form layers, and the shortest contact between those is Br–Cl at 3.62 Å.", "The relaxed crystal is itself among the listed phases, one from OQMD.", "No moments survive from a start with parallel spins.", "The band gap is direct, at Γ."]}, "run_times": {"relaxation_and_ground_state": ["The learned potential PET-MAD, first guess at the structure, which DFT may not use (8 atoms): 11 s on 4 vCPUs (Intel Xeon).", "Our DFT code, r²SCAN+rVV10 single point, 2 runs (8 atoms): 10 s (32 k-points) and 25 s (48 k-points, spin-polarised) on 4 vCPUs (Intel Xeon).", "Our DFT code, r²SCAN+rVV10 relaxation (8 atoms, 48 k-points, 7 steps): 33 s on 4 vCPUs (Intel Xeon).", "Our DFT code, r²SCAN+rVV10 relaxation (8 atoms, 196 k-points, 4 steps): 9 s on 16 vCPUs (Intel Xeon).", "Our DFT code, r²SCAN+rVV10 single point with band energies, 2 runs (8 atoms, 50 k-points): 14 s (bands at 8 k-points) and 24 s (bands at 62 k-points) on 4 vCPUs (Intel Xeon).", "Our DFT code, r²SCAN+rVV10+SOC single point with band energies (8 atoms, 32 k-points, bands at 8 k-points): 10 s on 16 vCPUs (Intel Xeon).", "Together these used 13 vCPU-minutes."]}}